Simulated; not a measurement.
{"formula": "Ba3MnPu2O9", "space_group": "P321", "property": "magnetic ground state among collinear orders", "method": {"name": "r²SCAN+U (U = 1.7 eV on Mn and 1 eV on Pu)", "program": "dft", "known_error": "On oxides and halides with a U in our tests, it told rightly whether a magnet has a net moment or is an antiferromagnet in 158 of 184, missed measured ordered moments by 0.3 μB on average, and gave an order to 10 of 11 that really have none."}, "notes": ["The moments are spins alone, and a site's is that within a sphere whose radius is about 0.4 of its atom's shortest bond.", "A label such as O2 counts that element's sites, in the structure's order.", "The values with spin–orbit coupling rest on a further run, with no atom moved and the spins started along c. All the others leave it out. A small change in an actinide's spin doesn't show that the coupling matters little.", "The moments on plutonium are the spins alone, without the orbital moment, which opposes the spin and is usually as large or larger. The real moments on plutonium, and their order, may be quite different, or they may vanish.", "In our tests on oxides, the gap in r²SCAN with a U missed measured ones by 0.5 eV on average, and was about as often too wide as too narrow."], "caution": "Some of these results are doubtful; see the notes after them.", "structure": {"cell": {"a": 6.019, "c": 7.424}, "sites": [["Ba", "1a", 0, 0, 0], ["Ba", "2d", "1/3", "2/3", 0.347], ["Mn", "1b", 0, 0, 0.5], ["Pu", "2d", "1/3", "2/3", 0.8248], ["O", "3e", 0.52, 0, 0], ["O", "6g", 0.1596, 0.3332, 0.6644]], "relaxed_in": "r²SCAN+U (U = 1.7 eV on Mn and 1 eV on Pu)", "starting_structure": "a calculated one from the Alexandria database"}, "values": {"magnetic_order": "antiferromagnetic", "kind_of_order_is_decided_in_this_method": true, "net_moment_μB_per_formula_unit": 0.0, "site_moments_μB": {"Mn": [3.98, -3.98], "Pu": [3.0, -3.0], "O2": [0.05, -0.05]}, "with_spin_orbit": {"sizes_of_spin_moments_μB": {"Mn": 3.99, "Pu": 2.8}}, "without_it_on_the_same_k_points": {"sizes_of_spin_moments_μB": {"Mn": 3.98, "Pu": 3.0}}, "list_of_orders": [{"order": "the ground state's order (spins opposed in none of the Mn–Pu pairs at 4.23 Å and all of the Pu–Pu pairs at 4.34 Å)", "energy_meV_per_magnetic_atom": -17.7}, {"order": "parallel spins", "energy_meV_per_magnetic_atom": 0}, {"order": "spins opposed in 1/3 of the Mn–Pu pairs at 4.23 Å and 2/3 of the Pu–Pu pairs at 4.34 Å", "energy_meV_per_magnetic_atom": 23}, {"order": "spins opposed in all of the Mn–Pu pairs at 4.23 Å and all of the Pu–Pu pairs at 4.34 Å", "energy_meV_per_magnetic_atom": 144}, {"order": "Mn opposed to Pu (spins opposed in all of the Mn–Pu pairs at 4.23 Å and none of the Pu–Pu pairs at 4.34 Å)", "energy_meV_per_magnetic_atom": 153}]}, "ground_state": {"method": "r²SCAN+U", "program": "dft", "energy_above_hull_meV_per_atom": 56}, "notes_on_the_results": {"notes": ["By their coarse meshes of k-points, the list's energies can be several meV off.", "The crystal's relaxation began in space group P-3m1 with 15 atoms in the primitive cell, and didn't keep that symmetry.", "Spins are parallel out to 4.23 Å, and opposed in all of the Pu–Pu pairs at 4.34 Å and in none at 5.94 Å. The spins form (001) layers 2.4 to 2.6 Å apart, three up and three down. The pairs that O bridges at over 140° are Mn–O–Pu at 4.23 Å (178°), all parallel; and Pu–O–Pu at 4.34 Å (174°), all opposed.", "This is the lowest state found from nine collinear starts. The list's distances and energies, per Mn or Pu atom, are from rougher runs with fewer k-points, on the structure relaxed from parallel spins. With the two compared states relaxed and with the full k-points, this state lies 17.9 meV per Mn or Pu atom below parallel spins. The list leaves out further states, from +30 up.", "The electrons with a U may settle in several states, and this is the lowest that a search found in this cell. The orbitals with a U have less symmetry than the starting structure, and the atoms were free to follow. An order of f orbitals can distort a crystal far more here than it really does. A run that starts from free atoms' orbitals, with high parallel spins, ends instead in another insulating state. That lies 8 meV per atom above the lowest state that a search of the orbitals finds, with both on a starting guess that a learned potential had relaxed and DFT hadn't."]}}